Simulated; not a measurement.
{"property": "core-level binding energies and their shifts (XPS)", "surface": "Ir(111), with a quarter layer of O in fcc hollows (2×2)", "species": "benzotriazole (benzotriazole), adsorbed whole. 1 of its N is bonded to 1 Ir of the surface. It donates 1 hydrogen bond.", "structure_from": "r²SCAN+rVV10 in our DFT code relaxed it, after a search with a learned potential. It's the lowest structure found in which the adsorbate stays whole, and its reactions, which may lead lower, weren't searched for. In that functional it lies at -1.89 eV from the clean slab and the free adsorbate.", "series": ["Core levels after adsorption of aromatic rings on Ir(111), with a quarter layer of O in fcc hollows (2×2), changing the ring", "Core levels after adsorption of benzotriazole on metals with adsorbed O, changing the metal, with its usual cover of O"], "slab": "The slab was cut from the bulk crystal, with 4 atomic layers. The lowest 2 are held at the bulk's places. Here its cell has 64 Ir, 4 O, 6 C, 3 N and 5 H in all, on 1.02 nm², which makes 0.98 of the added species per nm².", "definition": "A binding energy is the energy that takes one electron out of that atom's core shell, with the other electrons relaxed and the nuclei held, as in the main line of an X-ray photoelectron spectrum (XPS). It counts from the Fermi level. For a shift from a gas, the clean face's work function is added. A shift is this line less the other, so that a positive one is a higher binding energy. Its initial-state part is the change in the depth of the shell's Kohn–Sham level without a hole, and its final-state part is the rest, which is negative where the hole is better screened. Satellites, multiplets and vibrations are left out.", "method": "Plane-wave PAW DFT in VASP 6.6.1, in r²SCAN, RPBE and PBEsol, all on that one structure, with a cutoff of 450 eV, real-space projectors, Gaussian smearing of 0.15 eV, a shifted 3×3 mesh, and the Coulomb kernel cut off across the vacuum. The PAW files are Ir, O, C, N_GW and H. Each energy is the difference of two self-consistent total energies, with and without the hole (ΔSCF). The hole is spherical and has no spin, and the rest of the core is frozen. The runs have no spin. The electron goes to the Fermi level. Our own classical correction, for a charge and its mirror image with the calculated dipole, takes out the repulsion of the hole's periodic images. Charges are Bader's, from critic2, and count the hole's own. They're only a rough guide to a shift, since a hole makes its atom's basin swell, and the border between two atoms of one element moves easily. So a species' gain of Bader electrons overstates what the hole draws from the slab, most of all where its atom is bonded to the surface. A bond here is a distance within about 0.4 Å of the sum of two covalent radii.", "scale": "The calculation gives only differences, so each functional is made to match one measured line of each element, which no shift depends on: N 1s at 405.52 eV in NH3 gas (as given by Jana and Herbert, 2023); C 1s at 290.84 eV in CH4 gas (as given by Wang and Chong, 2025); Ir 4f7/2 at 60.8 eV from the Fermi level in iridium (as given by the X-Ray Data Booklet).", "known_errors": "Our lab check was on faces of metals, clean and with atoms or small molecules. r²SCAN missed 19 measured shifts of the substrate's own top atoms by 0.07 eV on average, or 20% of their mean size (RPBE by 0.06 eV and PBEsol by 0.06 eV), and by 0.1 at most, and had the right sign in 15 of the 15 of 0.2 eV or more. It missed 34 binding energies by 0.20 eV on average, or 0.05% (RPBE by 0.26 eV and PBEsol by 0.27 eV), and by 0.7 at most. In a change of those from one species or surface to another it missed by 0.29 eV, or 23% of the changes' mean size. That met our own marks. It had no case like this one, with such a species on this sort of substrate, so these values' errors may be larger. On the molecules by which we chose the PAW files, r²SCAN's shifts differed on average from those of all-electron PySCF, whose whole core relaxes, by 0.04 eV for N (1%; 8 molecules; 0.02 eV in the final-state part alone) and 0.05 eV for C (1%; 10 molecules; 0.03 eV in the final-state part alone). No all-electron calculation has tested the frozen core of Ir. In tests on Al, Cu or Ru, a line moved by 0.02 eV on average and 0.07 at most with the holes twice as far apart, at the same coverage (6 holes, in PBEsol); by 0.01 eV on average and 0.02 at most with a finer k-mesh (6 holes, in PBEsol); by 0.04 eV on average and 0.14 at most with a cutoff of 600 eV and exact projectors (6 holes, in r²SCAN). At the top of a tall species the holes' distance moved one by 0.11 eV. No thicker slab of a metal was tested. No shift of a surface species from a free molecule was checked against measurements, and such a one also has the error of the face's vacuum level. The lines are for this coverage, and include the field of the species in the other cells. In three PBEsol tests outside metals, a quarter of the coverage moved a line by 0.14 to 0.37 eV, or 14 to 27% of the species' change to the vacuum level. A line also depends on its structure: bonds 0.02 Å shorter moved one molecule's Hf 4f by 0.22 eV.", "substrate": {"about": "Its own lines are of a hole in a supercell of 64 atoms of the bulk crystal, at the slab's calculated lattice. The scales' crystals have lattices of their own, so even a pure metal's line can differ a little from the one that sets its scale.", "binding_energy_eV": {"Ir 4f7/2": {"r²SCAN": 60.81, "RPBE": 60.81, "PBEsol": 60.81}}, "clean_face's_work_function_eV": {"r²SCAN": 5.71, "RPBE": 5.47, "PBEsol": 5.73}, "work_function_with_the_species_in_r²SCAN_eV": 4.22}, "lines": [{"line": "N 1s", "atom": "N1", "which_is": "N in benzotriazole, bonded to 2 N, and to Ir of the surface", "atoms_like_it_with_itself": 1, "bond_lengths_ang": {"N": [1.3, 1.35], "surface Ir": [2.04]}, "height_over_the_clean_face's_outermost_heavy_atom_ang": 0.9, "binding_energy_eV": {"r²SCAN": 400.74, "RPBE": 400.68, "PBEsol": 400.85}, "shifts": [{"from": "free benzotriazole's N bonded to 2 N", "eV": {"r²SCAN": 0.29, "RPBE": 0.15, "PBEsol": 0.36}, "initial-state_part_in_r²SCAN_eV": 3.03, "final-state_part_in_r²SCAN_eV": -2.74}], "in_r²SCAN": {"bader_charge_without_and_with_the_hole_e": [-0.17, -0.49], "species'_gain_of_bader_electrons_with_the_hole": 0.83, "correction_for_the_hole's_images_already_included_eV": -0.01}}, {"line": "C 1s", "atom": "C2", "which_is": "C in benzotriazole, bonded to N and 2 C", "atoms_like_it_with_itself": 1, "bond_lengths_ang": {"N": [1.36], "C": [1.4, 1.41]}, "height_over_the_clean_face's_outermost_heavy_atom_ang": 2.9, "binding_energy_eV": {"r²SCAN": 285.3, "RPBE": 285.28, "PBEsol": 285.38}, "shifts": [{"from": "free benzotriazole's C bonded to N and 2 C (the one at 291.17 eV in r²SCAN, 1.38, 1.40 and 1.41 Å from its heavy neighbours)", "eV": {"r²SCAN": -0.16, "RPBE": -0.29, "PBEsol": -0.17}, "initial-state_part_in_r²SCAN_eV": 1.64, "final-state_part_in_r²SCAN_eV": -1.8}], "in_r²SCAN": {"bader_charge_without_and_with_the_hole_e": [0.52, -0.82], "species'_gain_of_bader_electrons_with_the_hole": 0.67, "correction_for_the_hole's_images_already_included_eV": -0.09}}, {"line": "C 1s", "atom": "C3", "which_is": "C in benzotriazole, bonded to N and 2 C", "atoms_like_it_with_itself": 1, "bond_lengths_ang": {"N": [1.35], "C": [1.39, 1.41]}, "height_over_the_clean_face's_outermost_heavy_atom_ang": 3.0, "binding_energy_eV": {"r²SCAN": 285.79, "RPBE": 285.75, "PBEsol": 285.84}, "shifts": [{"from": "free benzotriazole's C bonded to N and 2 C (the one at 291.79 eV in r²SCAN, 1.36, 1.39 and 1.41 Å from its heavy neighbours)", "eV": {"r²SCAN": -0.29, "RPBE": -0.41, "PBEsol": -0.3}, "initial-state_part_in_r²SCAN_eV": 1.53, "final-state_part_in_r²SCAN_eV": -1.82}], "in_r²SCAN": {"bader_charge_without_and_with_the_hole_e": [0.34, -0.8], "species'_gain_of_bader_electrons_with_the_hole": 0.67, "correction_for_the_hole's_images_already_included_eV": -0.11}}, {"line": "N 1s", "atom": "N4", "which_is": "N in benzotriazole, bonded to N and C", "atoms_like_it_with_itself": 1, "bond_lengths_ang": {"N": [1.3], "C": [1.36]}, "height_over_the_clean_face's_outermost_heavy_atom_ang": 1.6, "binding_energy_eV": {"r²SCAN": 398.74, "RPBE": 398.7, "PBEsol": 398.84}, "shifts": [{"from": "free benzotriazole's N bonded to N and C", "eV": {"r²SCAN": -0.73, "RPBE": -0.87, "PBEsol": -0.69}, "initial-state_part_in_r²SCAN_eV": 1.86, "final-state_part_in_r²SCAN_eV": -2.59}], "in_r²SCAN": {"bader_charge_without_and_with_the_hole_e": [-0.55, -0.75], "species'_gain_of_bader_electrons_with_the_hole": 0.76, "correction_for_the_hole's_images_already_included_eV": -0.02}}, {"line": "N 1s", "atom": "N5", "which_is": "N in benzotriazole, bonded to H, N and C", "atoms_like_it_with_itself": 1, "bond_lengths_ang": {"H": [1.03], "N": [1.35], "C": [1.35]}, "hydrogen_bonds": ["donated to O, 1.73 Å from the H"], "height_over_the_clean_face's_outermost_heavy_atom_ang": 1.7, "binding_energy_eV": {"r²SCAN": 400.42, "RPBE": 400.39, "PBEsol": 400.47}, "shifts": [{"from": "free benzotriazole's N bonded to H, C and N", "eV": {"r²SCAN": -0.79, "RPBE": -0.92, "PBEsol": -0.77}, "initial-state_part_in_r²SCAN_eV": 1.52, "final-state_part_in_r²SCAN_eV": -2.31}], "in_r²SCAN": {"bader_charge_without_and_with_the_hole_e": [-0.89, -0.97], "species'_gain_of_bader_electrons_with_the_hole": 0.66, "correction_for_the_hole's_images_already_included_eV": -0.04}}, {"line": "C 1s", "atom": "C6", "which_is": "C in benzotriazole, bonded to H and 2 C", "atoms_like_it_with_itself": 4, "bond_lengths_ang": {"H": [1.08], "C": [1.38, 1.4]}, "height_over_the_clean_face's_outermost_heavy_atom_ang": 4.0, "doubt": "The hole draws much of an electron from the slab, although it lies over 4 Å above the surface. That state may be weak in a spectrum, whose main line would then lie higher.", "binding_energy_eV": {"r²SCAN": 284.39, "RPBE": 284.37, "PBEsol": 284.44}, "shifts": [{"from": "free benzotriazole's C bonded to H and 2 C (the mean of 4 such atoms, at 290.61 eV in r²SCAN, which lie from 290.48 to 290.77)", "eV": {"r²SCAN": -0.51, "RPBE": -0.66, "PBEsol": -0.52}, "initial-state_part_in_r²SCAN_eV": 1.38, "final-state_part_in_r²SCAN_eV": -1.89}], "in_r²SCAN": {"bader_charge_without_and_with_the_hole_e": [0.04, -1.26], "species'_gain_of_bader_electrons_with_the_hole": 0.8, "range_of_the_like_atoms'_initial-state_shifts_from_this_one_eV": [-0.1, 0.14], "correction_for_the_hole's_images_already_included_eV": -0.07}}, {"line": "Ir 4f7/2", "atom": "Ir7", "which_is": "surface Ir bonded to 9 Ir, and to N of the species", "atoms_like_it_with_itself": 1, "bond_lengths_ang": {"Ir": "2.73 to 2.76", "species N": [2.04]}, "height_over_the_clean_face's_outermost_heavy_atom_ang": -1.2, "binding_energy_eV": {"r²SCAN": 60.63, "RPBE": 60.63, "PBEsol": 60.63}, "shifts": [{"from": "the substrate's own line", "eV": {"r²SCAN": -0.18, "RPBE": -0.18, "PBEsol": -0.17}, "initial-state_part_in_r²SCAN_eV": -0.34, "final-state_part_in_r²SCAN_eV": 0.16}], "in_r²SCAN": {"bader_charge_without_and_with_the_hole_e": [0.15, -0.02], "correction_for_the_hole's_images_already_included_eV": 0.0}}], "agreement_of_the_functionals": {"shifts_whose_sign_they_agree_on": 7, "shifts_whose_sign_they_disagree_on": 0, "their_mean_span": "0.14 eV, or 33% of the shifts' mean size"}, "clean_face's_top_atoms'_binding_energies_in_r²SCAN_eV": ["Ir bonded to O and 9 Ir, 1.2 Å deep: 60.71", "Ir bonded to 9 Ir, 1.3 Å deep: 60.08", "Ir bonded to 12 Ir, 3.4 Å deep: 60.88"], "structure": {"about": "In Å, with z along the outward normal. The atoms with lines are numbered, and the rest of the species and the slab's nearest atoms follow.", "cell_ang": [[10.844, 0.0, 0.0], [-5.422, 9.391, 0.0], [0.0, 0.0, 25.0]], "atoms": ["N1 0.00 0.00 0.00", "C2 0.00 0.74 2.01", "C3 0.00 -0.67 2.09", "N4 0.00 1.10 0.69", "N5 0.00 -1.08 0.81", "C6 0.00 1.53 3.16", "Ir7 0.01 -0.10 -2.04", "C 0.00 0.87 4.37", "C -0.01 -0.54 4.44", "C -0.01 -1.34 3.32", "H 0.00 1.44 5.29", "H -0.01 -1.01 5.42", "H -0.01 -2.42 3.38", "H 0.00 -2.02 0.38", "H 0.00 2.61 3.08", "O 0.00 -3.24 -0.85", "Ir -1.41 -2.44 -2.11", "Ir -2.73 -0.18 -2.09", "Ir 1.42 -2.44 -2.11", "Ir -1.30 2.29 -2.10", "Ir 2.73 -0.17 -2.09", "Ir 1.31 2.29 -2.10", "Ir 0.01 -1.66 -4.32", "Ir -1.34 0.67 -4.32", "Ir 1.35 0.67 -4.32", "O -2.71 1.45 -0.89", "O 2.71 1.46 -0.88"]}, "run_times": ["the ground state of a slab in VASP, in PBEsol and then RPBE and then r²SCAN (82 atoms): 2,338 s on 16 vCPUs (AMD EPYC).", "a core hole of a slab in VASP, in PBEsol and then RPBE and then r²SCAN, 7 runs (82 atoms): 2,425 to 4,475 s each on 16 vCPUs (AMD EPYC, Intel Xeon)."]}